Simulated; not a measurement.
{"formula": "ZrMn6GaGe5", "space_group": "P-6m2", "property": "magnetic moments under pressure", "method": {"name": "r²SCAN, from cells of slightly less and more volume with the shape and atoms relaxed, at 0 K", "program": "dft", "known_error": "In our tests of r²SCAN on three strongly magnetic metals, the net moment's fall with pressure was within 12% of the measured one in two of them, but three times too small in YFe₂, and in 29 crystals whose d ln m/d ln V was 1 or more, another meta-GGA found no magnetic order in half, and typically differed by a factor of two in the rest."}, "notes": ["r²SCAN can give V, Cr or Mn moments that are too large, or that the real metal lacks, and may then make it far too soft. In one test, on ten metals in which a third or more of the atoms were of those elements and had at least 1 μB, three bulk moduli were 24 to 43% below the measured ones, and the rest within 18%.", "The remaining notes are on the crystal's structure and ground state.", "r²SCAN can give a metal moments that are too large, or that the real one lacks, and can choose the wrong order."], "values": {"log_moment_slope_with_log_volume": 1.06, "hydrostatic_bulk_modulus_GPa": 138}, "structure": {"cell": {"a": 5.106, "c": 8.197}, "sites": [["Zr", "1a", 0, 0, 0], ["Mn", "6n", 0.5005, 0.4995, 0.2474], ["Ga", "1d", "1/3", "2/3", 0.5], ["Ge", "1c", "1/3", "2/3", 0], ["Ge", "1e", "2/3", "1/3", 0], ["Ge", "1f", "2/3", "1/3", 0.5], ["Ge", "2g", 0, 0, 0.3387]], "relaxed_in": "r²SCAN", "starting_structure": "a guess, made by putting other elements into another crystal's structure, and relaxing or resizing it with learned potentials"}, "ground_state": {"method": "r²SCAN", "program": "dft", "energy_above_hull_meV_per_atom": 12, "magnetic_order": "antiferromagnetic"}, "notes_on_the_results": {"notes": ["With 2% less and more volume (steps of 0.02 in ln V), and the shape and atoms relaxed, in the same magnetic order, the pressure changes by +2.90 and −2.61 GPa, which is a bulk modulus of 138 GPa. Each 1% of volume changes a by 0.33% and c by 0.35%.", "The integral of the spin density's size, which is 1.33 μB per atom, changes by −2.11% when squeezed and by +2.14% when stretched, so d ln m/d ln V is 1.06."]}, "run_times": {"this_property": ["r²SCAN relaxation in a fixed cell, 5 runs (26 atoms, 300 k-points, spin-polarised): from 60 s (1 step) to 1.9 min (3 steps) on 16 vCPUs (AMD EPYC), summing to 6.8 min."]}}